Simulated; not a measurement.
{"material": "amorphous SiO₂/largely crystalline HfO₂ with an oxide layer of 50% La and 50% Mo", "family": "dipole layers between amorphous silica and largely crystalline hafnia", "design": {"dopant": "La", "codopant": "Mo", "share": 50}, "added_cations_1e14_per_cm2": {"La": 3.63, "Mo": 3.63}, "method": "Learned potentials made this structure. NEP89 quenched the two films, and PET-MAD relaxed them, and then, with every mass set to 25 u, melted the middle of the stack at 5000 K, held it at 3200 K for 4.5 ps, cooled it to 1400 K in 9 ps and then to 100 K, and relaxed it. r²SCAN at 500 eV (PAW, Γ point, dipole correction) then relaxed it for up to 12 steps, towards 0.12 eV/Å. Atoms tagged 0 stayed where the potentials put them, and those tagged 2 moved as one body. The undoped stacks' and crystalline oxides' values were calculated beforehand in the DFT code, with the same PAW files. A threshold shift is the vacuum step of a blank, which is the same stack with a layer of HfO₂, less this stack's.", "check_against_measurements": "This method missed its check: for six elements, differences between mean shifts were 0.32 V off, where 0.25 was allowed and predicting no change gives 0.44. That supports a large change's direction, and not its size. The other quantities are unchecked. No measured shift was compared for Mo.", "limits": "There is no silicon channel, gate metal or fixed charge, and the layer was put at the interface by hand. The potentials have no explicit long-range electrostatics. PET-MAD's energies favour large dipoles more than r²SCAN's do, so it probably exaggerates differences between layers. The slab's free faces can set its gap. The melt's height is fixed by an assumed volume for each oxide, which the added thickness mostly repeats.", "note": "This is one small glass. Its step scatters from glass to glass by 0.6 to 1.2 V, depending on the layer, so only the mean of many is a prediction. A state's shares are as the DFT code divides it among the atoms, and another division would give other shares.", "zero_of_the_shifts": "The blank only adds HfO₂ to HfO₂, which should shift nothing, yet its vacuum step lies 0.26 ± 0.05 V from that of the stack with no layer, for an unknown cause. So the zero of these shifts is unsure by about that much, and those from the blank were mostly more negative than the measured ones.", "threshold_shift_of_all_cells_V": {"mean": -0.446, "standard_error": 0.066, "cells": 127, "mean_from_the_stack_with_no_layer": -0.179}, "r2SCAN": {"vacuum_step_hafnia_less_silica_eV": -0.778, "slab_gap_eV": 1.936, "highest_filled_state_shares": {"O": 0.95, "Si": 0.0, "Hf": 0.05, "La": 0.0, "Mo": 0.0}, "lowest_empty_state_shares": {"O": 0.36, "Si": 0.0, "Hf": 0.03, "La": 0.01, "Mo": 0.6}, "threshold_shift_V": -0.899, "largest_force_left_eV_per_angstrom": 0.146, "dopants": {"La": {"effective_coordination_number": 6.01, "oxygen_bond_angstrom": 2.463, "share_of_its_oxygens_on_Si": 0.33, "share_of_its_oxygens_on_Hf": 0.62}, "Mo": {"effective_coordination_number": 4.77, "oxygen_bond_angstrom": 1.847, "share_of_its_oxygens_on_Si": 0.2, "share_of_its_oxygens_on_Hf": 0.5}}, "Si_O_Si_bridges": 43, "oxygens_on_one_Si": 10, "O_O_bonds": 0}, "structure_from_the_learned_potentials": {"cell_angstrom": [10.5, 10.5, 30.0], "elements": "O O O O Si O O Si Si Si O O Si O O O O Si Si O O O O O Si Si O Si O O O O O Si Si Si O Si Si Si Si O O O O O O Si O O O O O O O O O O Si Si Si O O Si O O Si O O O Si O O O Hf O O Hf O O O Hf O O Hf O Hf Hf O O O O Hf Hf Hf O O O Hf Hf O O O O O O O Hf Hf Hf Hf O O Hf Hf O O O O Hf O O Hf Hf O Hf O Hf O O O Hf O O O O O O Hf O O O O O La O O O O O O La O Mo Mo O Mo O O La O La O O O O O O Mo O", "tags": "01001011111001110110111010011010100000000111001001101010000100000110111021211212122221222112111221122222221111111222111112112112121212122222121111111111111111111111111111", "positions_angstrom": [[6.782, 2.084, 7.348], [8.523, 8.375, 10.681], [2.41, 1.189, 8.146], [6.141, 0.869, 5.109], [10.404, 6.089, 13.695], [6.708, 7.78, 6.377], [3.065, 6.948, 11.747], [10.466, 0.812, 11.349], [10.239, 5.321, 9.61], [5.101, 3.681, 15.43], [2.418, 3.322, 11.986], [4.824, 8.987, 5.23], [7.979, 6.825, 6.795], [4.83, 2.139, 11.756], [5.67, 7.28, 12.019], [0.471, 4.113, 10.357], [10.348, 5.186, 8.03], [2.537, 0.302, 9.538], [8.951, 7.219, 9.65], [9.706, 1.882, 7.751], [1.462, 0.644, 10.731], [7.754, 8.616, 13.167], [0.079, 6.924, 9.935], [5.014, 4.557, 7.546], [5.292, 0.776, 10.986], [10.426, 5.354, 6.415], [1.465, 5.712, 5.963], [0.834, 3.605, 11.864], [2.184, 9.277, 9.143], [2.702, 5.34, 8.241], [9.461, 5.677, 14.902], [10.083, 3.88, 5.858], [0.036, 2.204, 12.176], [9.359, 0.531, 8.585], [7.016, 2.098, 5.736], [4.957, 0.007, 5.837], [5.346, 5.989, 5.287], [6.513, 0.741, 8.205], [1.21, 9.049, 7.869], [5.143, 7.518, 5.897], [9.977, 2.309, 6.204], [8.628, 5.616, 9.964], [10.106, 9.913, 12.209], [3.775, 1.926, 19.224], [9.336, 6.486, 5.92], [7.905, 10.429, 8.224], [3.932, 0.215, 10.287], [2.366, 6.455, 7.114], [0.948, 1.643, 5.87], [4.128, 4.94, 15.084], [6.188, 1.193, 9.704], [7.331, 5.355, 6.984], [10.018, 7.383, 12.719], [8.602, 1.874, 5.396], [3.891, 3.602, 9.803], [1.222, 7.476, 7.659], [6.362, 3.542, 5.335], [3.753, 7.246, 6.76], [2.174, 0.802, 6.55], [4.5, 6.301, 11.405], [5.979, 4.816, 6.265], [10.334, 9.829, 8.144], [5.356, 10.391, 7.434], [4.13, 4.898, 8.862], [1.809, 9.721, 6.521], [6.659, 4.078, 15.332], [3.95, 3.448, 11.431], [3.577, 0.885, 5.729], [9.407, 0.895, 10.152], [4.626, 4.791, 12.035], [9.012, 8.61, 12.214], [8.545, 7.534, 8.115], [7.621, 5.662, 23.065], [0.676, 7.078, 19.252], [2.369, 6.781, 23.362], [2.346, 7.036, 21.237], [2.371, 4.302, 21.024], [9.371, 1.529, 23.363], [5.833, 9.587, 20.702], [7.619, 8.188, 22.873], [0.565, 3.962, 16.29], [4.119, 4.197, 24.462], [4.111, 2.941, 22.878], [5.869, 8.154, 24.824], [2.369, 1.532, 23.363], [0.608, 1.874, 19.261], [5.871, 6.78, 23.356], [4.118, 9.446, 24.459], [2.372, 5.347, 24.891], [9.35, 9.571, 21.133], [5.086, 2.332, 14.44], [0.616, 8.187, 22.875], [7.555, 8.536, 20.735], [4.098, 3.171, 20.769], [2.272, 0.451, 19.611], [5.872, 5.346, 24.885], [0.617, 2.938, 22.88], [6.098, 4.326, 20.896], [4.257, 6.538, 16.248], [5.87, 1.53, 23.361], [9.37, 2.902, 24.833], [2.367, 8.154, 24.831], [5.869, 0.094, 24.888], [2.37, 0.096, 24.889], [4.119, 0.415, 23.069], [7.619, 2.938, 22.877], [5.712, 6.116, 17.376], [0.631, 5.863, 16.399], [9.363, 5.874, 19.497], [0.627, 3.189, 20.789], [4.125, 8.496, 20.715], [7.857, 9.927, 19.08], [9.484, 5.976, 17.471], [0.619, 9.443, 24.46], [7.62, 9.442, 24.458], [9.37, 0.092, 24.89], [2.316, 1.794, 21.251], [0.625, 4.576, 19.263], [5.833, 7.057, 21.191], [9.43, 0.474, 19.698], [9.441, 7.019, 21.212], [7.62, 0.413, 23.071], [2.389, 5.844, 19.596], [5.869, 5.901, 19.394], [9.369, 8.151, 24.828], [0.607, 8.401, 20.787], [6.297, 10.149, 14.546], [7.621, 4.196, 24.458], [7.624, 7.094, 19.342], [9.368, 5.345, 24.887], [4.664, 0.111, 16.434], [0.62, 4.194, 24.464], [4.08, 7.087, 19.281], [5.868, 2.905, 24.829], [2.077, 0.629, 17.371], [0.62, 0.411, 23.07], [0.622, 5.66, 23.071], [2.368, 2.905, 24.835], [9.371, 6.779, 23.358], [4.111, 8.19, 22.875], [7.866, 2.105, 19.25], [4.118, 5.664, 23.07], [3.039, 8.223, 16.55], [2.348, 9.554, 21.082], [1.945, 8.478, 12.805], [0.541, 9.83, 19.27], [4.107, 9.224, 13.036], [9.335, 1.801, 21.258], [6.02, 1.919, 21.101], [4.743, 6.089, 9.792], [0.323, 4.806, 12.808], [8.42, 4.015, 16.567], [4.128, 4.579, 19.295], [3.04, 10.006, 16.33], [6.657, 1.37, 14.797], [6.056, 10.208, 11.896], [7.579, 3.209, 20.645], [4.591, 3.076, 16.831], [7.636, 4.556, 19.0], [2.468, 3.157, 17.454], [2.332, 10.172, 14.739], [5.802, 0.563, 18.721], [3.829, 9.773, 19.013], [7.912, 1.811, 13.748], [7.297, 1.564, 16.452], [1.213, 6.728, 14.504], [2.498, 5.725, 17.31], [5.33, 7.677, 14.721], [5.766, 8.691, 13.272], [9.147, 4.239, 20.952]]}, "structure_after_r2SCAN": {"cell_angstrom": [10.5, 10.5, 30.0], "elements": "O O O O Si O O Si Si Si O O Si O O O O Si Si O O O O O Si Si O Si O O O O O Si Si Si O Si Si Si Si O O O O O O Si O O O O O O O O O O Si Si Si O O Si O O Si O O O Si O O O Hf O O Hf O O O Hf O O Hf O Hf Hf O O O O Hf Hf Hf O O O Hf Hf O O O O O O O Hf Hf Hf Hf O O Hf Hf O O O O Hf O O Hf Hf O Hf O Hf O O O Hf O O O O O O Hf O O O O O La O O O O O O La O Mo Mo O Mo O O La O La O O O O O O Mo O", "tags": "01001011111001110110111010011010100000000111001001101010000100000110111021211212122221222112111221122222221111111222111112112112121212122222121111111111111111111111111111", "positions_angstrom": [[6.782, 2.084, 7.348], [8.563, 8.449, 10.649], [2.41, 1.189, 8.146], [6.141, 0.869, 5.109], [10.504, 6.252, 13.665], [6.708, 7.78, 6.377], [3.067, 7.085, 11.739], [10.462, 0.901, 11.346], [10.238, 5.355, 9.609], [5.39, 4.097, 15.574], [2.441, 3.37, 12.02], [4.824, 8.987, 5.23], [7.979, 6.825, 6.795], [4.852, 2.202, 11.795], [5.665, 7.395, 11.94], [0.499, 4.183, 10.383], [10.348, 5.186, 8.03], [2.531, 0.324, 9.542], [8.964, 7.254, 9.652], [9.706, 1.882, 7.751], [1.454, 0.672, 10.732], [7.758, 8.723, 13.126], [0.089, 6.954, 9.9], [5.014, 4.557, 7.546], [5.29, 0.873, 10.953], [10.426, 5.354, 6.415], [1.465, 5.712, 5.963], [0.865, 3.694, 11.893], [2.188, 9.298, 9.14], [2.702, 5.34, 8.241], [9.538, 5.946, 14.88], [10.083, 3.88, 5.858], [0.054, 2.291, 12.173], [9.359, 0.531, 8.585], [7.016, 2.098, 5.736], [4.957, 0.007, 5.837], [5.346, 5.989, 5.287], [6.513, 0.741, 8.205], [1.21, 9.049, 7.869], [5.143, 7.518, 5.897], [9.977, 2.309, 6.204], [8.635, 5.657, 9.98], [10.092, 10.026, 12.219], [3.689, 2.662, 19.137], [9.336, 6.486, 5.92], [7.905, 10.429, 8.224], [3.926, 0.293, 10.286], [2.366, 6.455, 7.114], [0.948, 1.643, 5.87], [4.112, 5.129, 15.446], [6.168, 1.281, 9.666], [7.331, 5.355, 6.984], [10.063, 7.497, 12.657], [8.602, 1.874, 5.396], [3.909, 3.626, 9.834], [1.222, 7.476, 7.659], [6.362, 3.542, 5.335], [3.753, 7.246, 6.76], [2.174, 0.802, 6.55], [4.476, 6.398, 11.382], [5.979, 4.816, 6.265], [10.334, 9.829, 8.144], [5.356, 10.391, 7.434], [4.13, 4.898, 8.862], [1.809, 9.721, 6.521], [6.813, 4.776, 15.378], [3.969, 3.521, 11.469], [3.577, 0.885, 5.729], [9.413, 0.948, 10.139], [4.594, 4.899, 12.053], [9.033, 8.703, 12.189], [8.545, 7.534, 8.115], [7.526, 6.488, 22.947], [0.555, 7.83, 19.102], [2.274, 7.608, 23.244], [2.217, 7.836, 21.112], [2.298, 5.089, 20.925], [9.276, 2.356, 23.245], [5.727, 10.375, 20.566], [7.524, 9.015, 22.755], [0.556, 4.428, 16.488], [4.024, 5.024, 24.344], [4.016, 3.767, 22.761], [5.774, 8.98, 24.707], [2.274, 2.359, 23.245], [0.5, 2.613, 19.16], [5.776, 7.606, 23.239], [4.023, 10.273, 24.342], [2.277, 6.174, 24.774], [9.263, 10.373, 21.032], [5.308, 2.839, 14.477], [0.521, 9.014, 22.758], [7.46, 9.326, 20.609], [3.993, 3.952, 20.655], [2.164, 1.212, 19.458], [5.777, 6.172, 24.767], [0.522, 3.765, 22.763], [5.938, 5.092, 20.82], [4.191, 7.047, 16.207], [5.775, 2.357, 23.244], [9.275, 3.729, 24.715], [2.272, 8.981, 24.713], [5.774, 0.921, 24.77], [2.275, 0.923, 24.771], [4.024, 1.242, 22.952], [7.524, 3.764, 22.76], [5.641, 6.839, 17.347], [0.511, 6.322, 16.418], [9.26, 6.626, 19.434], [0.526, 3.944, 20.673], [4.025, 9.292, 20.582], [7.774, 10.663, 18.97], [9.318, 6.491, 17.406], [0.524, 10.27, 24.342], [7.525, 10.269, 24.34], [9.275, 0.919, 24.772], [2.216, 2.581, 21.127], [0.505, 5.355, 19.224], [5.739, 7.87, 21.092], [9.331, 1.238, 19.583], [9.352, 7.833, 21.099], [7.525, 1.24, 22.953], [2.271, 6.594, 19.5], [5.762, 6.659, 19.362], [9.274, 8.978, 24.71], [0.51, 9.179, 20.653], [6.225, 10.334, 14.425], [7.526, 5.023, 24.34], [7.522, 7.825, 19.259], [9.274, 6.172, 24.769], [4.687, 0.732, 16.258], [0.525, 5.021, 24.347], [3.979, 7.808, 19.222], [5.773, 3.732, 24.712], [2.1, 1.336, 17.195], [0.525, 1.238, 22.952], [0.527, 6.487, 22.954], [2.273, 3.731, 24.717], [9.276, 7.606, 23.24], [4.016, 9.017, 22.758], [7.86, 2.878, 19.046], [4.024, 6.49, 22.952], [3.108, 8.807, 16.536], [2.252, 10.355, 20.945], [1.996, 8.689, 12.818], [0.44, 10.575, 19.125], [4.118, 9.436, 12.847], [9.2, 2.61, 21.126], [6.027, 2.704, 20.944], [4.71, 6.122, 9.774], [0.416, 4.911, 12.854], [8.432, 4.366, 16.754], [4.008, 5.288, 19.122], [3.065, 10.592, 16.274], [6.663, 1.557, 14.647], [6.13, 10.295, 11.786], [7.474, 3.976, 20.509], [5.163, 3.406, 17.024], [7.488, 5.265, 18.999], [2.785, 3.869, 17.262], [2.387, 10.602, 14.663], [5.746, 1.348, 18.521], [3.722, 10.511, 18.84], [7.809, 1.916, 13.463], [7.47, 1.855, 16.198], [1.293, 6.961, 14.454], [2.414, 6.357, 17.249], [5.219, 7.889, 14.592], [5.767, 8.853, 13.141], [9.044, 5.027, 20.872]]}, "run_times": ["melt and quench of 2 cells with the learned potential PET-MAD, 64 runs (170 atoms): 2,538 to 6,444 s each on 4 vCPUs (AMD EPYC, Intel Xeon).", "r²SCAN relaxation, 128 runs (170 atoms): 143 to 1,009 s each on 16 vCPUs (AMD EPYC, Intel Xeon).", "HSE06 single point, 4 runs (170 atoms): 505 to 1,265 s each on 16 vCPUs (AMD EPYC, Intel Xeon)."]}